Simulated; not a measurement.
{"formula": "LuTeI", "space_group": "P3m1", "property": "spin–orbit splittings at the band edges", "method": {"name": "r²SCAN with spin–orbit coupling", "program": "dft", "known_error": "In our tests on 11 semiconductors with no atom heavier than tellurium, r²SCAN's split-off energies were typically 5% under the measured ones (in Carrier and Wei, arXiv:cond-mat/0403409), while its gaps are usually too narrow, and its spin splittings have had only one test against measurement (Sakano et al., arXiv:1205.3005)."}, "notes": ["The bands, and so the gap, were made self-consistent with spin–orbit coupling, with no atom moved.", "Coordinates of k are in the reciprocal axes of the conventional cell.", "The remaining notes are on the crystal's structure and ground state.", "The gap in r²SCAN+rVV10 is typically 20 to 30% too narrow, by our tests.", "With spin–orbit coupling a gap in r²SCAN+rVV10 is usually too narrow, so it needn't be nearer the real one than the gap without."], "values": {"r²SCAN_gap_without_the_coupling_eV": 2.15, "r²SCAN_gap_with_the_coupling_eV": 1.88, "valence_top_at": "near k = (0.03, 0, 0)", "conduction_bottom_at": "near k = (0.5, 0.01, 0)", "valence_split_off_energy_eV": 0.87, "valence_spin_splitting_meV": 6, "valence_spin_splitting_coefficient_α_eV_Å": "under 0.05", "conduction_spin_splitting_meV": 4, "conduction_spin_splitting_coefficient_α_eV_Å": 0.27}, "structure": {"cell": {"a": 4.246, "c": 6.894}, "sites": [["Lu", "1a", 0, 0, 0], ["Te", "1b", "1/3", "2/3", 0.2298], ["I", "1c", "2/3", "1/3", 0.7209]], "relaxed_in": "r²SCAN+rVV10", "starting_structure": "a calculated one from the Alexandria database"}, "ground_state": {"method": "r²SCAN+rVV10", "program": "dft", "energy_above_hull_meV_per_atom": 45, "magnetic_order": "none"}, "notes_on_the_results": {"notes": ["Without the coupling, the valence edge at Γ has three levels within 115 meV. With it, the second pair of levels there lies 59 meV lower than the first, and the third 901 meV lower. That fits one threefold level which the crystal field has split, with a split-off energy of 866 meV, though the levels' orbitals weren't examined.", "Without the coupling, the conduction edge isn't a threefold level that lies clear of the other bands, so it gets no split-off energy.", "Spins at the valence edge: the band's two branches lie 6.0 meV apart. The edge lies 0.047 Å⁻¹ from Γ, where time reversal makes them meet, and 2.6 meV higher than the band there. Near Γ they have no splitting that is linear in k, or one with a coefficient under 0.05 eV Å.", "Spins at the conduction edge: the band's two branches lie 4.1 meV apart. The edge lies 0.008 Å⁻¹ from M, where time reversal makes them meet, and 1.0 meV lower than the band there. Near M they part by 2αk, with a linear coefficient α of 0.27 eV Å along [0 1 0] and next to nothing across it. The spins keep mostly to one axis, roughly along [2 1 −1]. Their component along it makes up 97% of their squared length, with each direction of k weighted by its splitting squared. The points that are equivalent to it, or nearly, have other axes, and over them all the share is 39%. Rashba's pattern makes up 63% of the spins' squared length, with the same weights."]}, "run_times": {"this_property": ["r²SCAN single point, 2 runs (3 atoms): 4 s (108 k-points) and 14 s (450 k-points) on 4 vCPUs.", "r²SCAN single point with band energies, 2 runs (3 atoms, 108 k-points): 3 s (bands at 14 k-points) and 13 s (bands at 70 k-points) on 4 vCPUs.", "r²SCAN+SOC single point with band energies (3 atoms, 108 k-points, with a search for the band edges over many further k-points): 13 s on 4 vCPUs (AMD EPYC).", "Together these used 3.1 vCPU-minutes."]}}